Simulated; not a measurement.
{"conductor": "TiAl (L10)", "space_group": "P4/mmm (123)", "shape": "a free-standing wire along [001]", "atoms_in_the_bare_cut's_repeat": "Al16Ti16", "nominal_diameter_nm_at_r²SCAN's_lattice": 1.27, "series": ["The wires of TiAl (L10) along [001]", "Conductors' bare wires of about 1.25 nm in diameter"], "about": "The ballistic conductance counts the channels that are open along the current, with the atoms at rest. It's the most that this perfect periodic structure could pass, with ideal contacts, and isn't a resistivity: a real line conducts far less once it's longer than a mean free path, and roughness can scatter its surface's states most.", "method": "Plane-wave PAW DFT in VASP, in r²SCAN, PBEsol and RPBE, at 450 eV, with the datasets Al and Ti_pv, about 11 Å of vacuum and no dipole correction. The structure is r²SCAN's, and in PBEsol and RPBE it's scaled evenly to that method's own bulk volume, without being relaxed again. The self-consistent run, which gives the work function, has a Gaussian smearing of 0.06 eV, and k-points that span 60 Å or more. In its fixed potential we took the bands and their slopes at 48 k-points in r²SCAN, on a mesh that is 3 times as fine near the Fermi level. Our own script then continued each level linearly across its cell of that mesh, found the chemical potential at 300 K, and averaged the number of open channels over the electrons' energies. The bulk's values are calculated likewise, along the same direction. The nominal diameter and cross-section are those of a cylinder that holds the conductor's atoms at the bulk's mean volume for an atom. The excess energy is at 0 K, over as much of the bulk crystal as its atoms make. 1 fΩ m² is 10⁻¹⁵ Ω m², and one quantum is 77.5 µS.", "structure_found_by": "Of the round cuts of about this diameter through the crystal, we took the one that breaks the fewest bonds for its girth and keeps near the formula, by a count of bonds and not by DFT. It keeps r²SCAN's bulk lattice along its axis, in the shortest repeat. PBEsol relaxed all its atoms, both as cut and from a shaken start with no symmetry. The shaken one ended no lower, to within 9 meV, so r²SCAN then relaxed the other. Longer repeats and other packings weren't searched, so it needn't be the lowest form, and a real wire might reconstruct or break up. r²SCAN's relaxation has 0.1 eV of smearing, and k-points that span 80 Å or more. With those it also tried a start with parallel moments and one with mixed signs, and larger moments where a start didn't settle. The cell is 1.154 eV lower with moments, so it was relaxed again with them, and the other methods start from those. Each method's final run also started from larger moments, whose state is taken, with no further relaxation, if it's over 3 meV lower. Another magnetic order may be lower still.", "tests": "Our sums gave free electrons' exact conductance within 1% in one, two and three dimensions, but they can miscount at a node or a small gap, usually upwards, unless the mesh there is very fine. Several metals' bulk conductances are within about 1% of those that a second code, our DFT code, gave by another method, and CoSi's and CuAl2's within 3%. A finer mesh moved most tested bulks' by at most about 1%. In six wires, of Cu, Ru, Mo, NiAl, CoSi and NbAs, a cutoff of 600 eV, 5 Å more vacuum or denser k-points in the self-consistent run moved r²SCAN's conductance by at most 1.3%, its excess energy by 0.2% and its work function by 0.09 eV (2%). Two other settings matter more. ", "lab_check": "The conductance hasn't been checked against measurements. The work functions missed our check, on 24 clean faces of ten elements, in films of 1.5 nm or more, against Derry, Kern and Worth's recommended values (as arXiv:1902.07811 quotes them). On average r²SCAN's were 0.28 eV (5.9%) off, PBEsol's 0.20 eV (4.2%) and RPBE's 0.41 eV (8.7%), mostly too low, where our mark was 5%. Their changes between faces were 38 to 43% off, against a mark of 35%, though about 89% had the right sign.", "doubts": ["Its planes and directions are indexed in the four-atom, face-centred cell.", "Some of these results are doubtful; see the notes after them."], "results": {"r²SCAN": {"ballistic_conductance_along": {"[001]": {"in_quanta_of_2e2_over_h": 5.01, "per_area_of_the_cross_section_per_fOhm_m2": 0.307, "the_bulk's_per_fOhm_m2": 0.711, "over_the_bulk's": 0.431, "quanta_with_the_chemical_potential_shifted_by_eV": {"-0.2": 6.3, "-0.1": 5.67, "+0.1": 6.45, "+0.2": 6.85}, "percent_in_the_up_spin": 53, "conductivity_over_the_bulk's_if_all_states_had_one_lifetime": 0.321}}, "density_of_states_at_the_chemical_potential_per_eV_and_atom_of_the_conductor": 0.481, "the_bulk's_density_of_states": 0.778, "work_function_eV": 3.77, "excess_energy_eV_per_atom": 0.631, "excess_energy_per_nominal_surface_J_m2": 2.0, "moments_in_the_atoms'_spheres_muB": {"least": -0.83, "most": 1.31, "sum": 8.12}}, "PBEsol": {"lengths_scaled_by": 0.9942, "ballistic_conductance_along": {"[001]": {"in_quanta_of_2e2_over_h": 8.16, "per_area_of_the_cross_section_per_fOhm_m2": 0.505, "the_bulk's_per_fOhm_m2": 0.742, "over_the_bulk's": 0.682, "quanta_with_the_chemical_potential_shifted_by_eV": {"-0.2": 8.12, "-0.1": 8.83, "+0.1": 7.57, "+0.2": 8.53}, "percent_in_the_up_spin": 56, "conductivity_over_the_bulk's_if_all_states_had_one_lifetime": 0.373}}, "density_of_states_at_the_chemical_potential_per_eV_and_atom_of_the_conductor": 1.08, "the_bulk's_density_of_states": 0.891, "work_function_eV": 3.78, "excess_energy_eV_per_atom": 0.667, "excess_energy_per_nominal_surface_J_m2": 2.14, "moments_in_the_atoms'_spheres_muB": {"least": -0.16, "most": 0.96, "sum": 5.34}}, "RPBE": {"lengths_scaled_by": 1.0112, "ballistic_conductance_along": {"[001]": {"in_quanta_of_2e2_over_h": 8.01, "per_area_of_the_cross_section_per_fOhm_m2": 0.48, "the_bulk's_per_fOhm_m2": 0.716, "over_the_bulk's": 0.67, "quanta_with_the_chemical_potential_shifted_by_eV": {"-0.2": 7.52, "-0.1": 8.4, "+0.1": 6.89, "+0.2": 7.4}, "percent_in_the_up_spin": 49, "conductivity_over_the_bulk's_if_all_states_had_one_lifetime": 0.411}}, "density_of_states_at_the_chemical_potential_per_eV_and_atom_of_the_conductor": 1.06, "the_bulk's_density_of_states": 0.905, "work_function_eV": 3.65, "excess_energy_eV_per_atom": 0.57, "excess_energy_per_nominal_surface_J_m2": 1.76, "moments_in_the_atoms'_spheres_muB": {"least": -0.31, "most": 1.11, "sum": 6.84}}}, "agreement_on_the_conductance_per_area": {"[001]": {"range_across_methods_as_percent_of_their_mean": 46, "it_is": "below the bulk's in every method"}}, "inside_the_wire": {"about": "In r²SCAN. The shares of the conductance along [001] weigh each state by its projections on the atoms' spheres, which favour d orbitals.", "a_bond_joins_atoms_of_the_ideal_cut_within_A": 3.37, "percent_of_the_bulk's_bonds_lost": 22, "mean_change_in_a_bond's_length_percent": -1.2, "widest_distance_across_between_nuclei_A": 11.3, "percent_of_atoms_that_lost_a_bond": 62, "percent_of_the_conductance_on_those": 60}, "structure_in_r²SCAN": {"repeat_A": [[4.0631, 0.0, 0.0]], "currents'_directions": {"[001]": [1.0, 0.0, 0.0]}, "atoms_A": [["Al", 0.0, 5.65, 8.397], ["Ti", 2.032, 7.046, 9.786], ["Ti", 2.032, 4.254, 9.786], ["Al", 0.0, 5.65, 11.175], ["Ti", 2.032, 7.044, 7.01], ["Ti", 2.032, 4.256, 7.011], ["Al", 0.0, 8.449, 8.378], ["Al", 0.0, 2.851, 8.378], ["Al", 0.0, 8.449, 11.195], ["Al", 0.0, 2.851, 11.195], ["Ti", 2.032, 7.044, 12.561], ["Ti", 2.032, 4.256, 12.562], ["Al", 0.0, 5.65, 5.6], ["Ti", 2.032, 9.894, 9.786], ["Ti", 2.032, 1.406, 9.786], ["Al", 0.0, 8.486, 5.624], ["Al", 0.0, 2.814, 5.624], ["Al", 0.0, 5.65, 13.972], ["Ti", 2.032, 9.81, 6.97], ["Ti", 2.032, 1.49, 6.97], ["Ti", 2.032, 7.063, 4.418], ["Ti", 2.032, 4.236, 4.419], ["Ti", 2.032, 9.81, 12.603], ["Ti", 2.032, 1.49, 12.603], ["Al", 0.0, 8.486, 13.948], ["Al", 0.0, 2.814, 13.948], ["Al", 0.0, 11.114, 8.351], ["Al", 0.0, 0.185, 8.351], ["Al", 0.0, 11.115, 11.221], ["Al", 0.0, 0.186, 11.221], ["Ti", 2.032, 7.064, 15.153], ["Ti", 2.032, 4.237, 15.154]], "their_moments_muB": [0.01, -0.83, -0.83, 0.01, 0.47, 0.47, 0.01, 0.01, 0.01, 0.01, 0.47, 0.47, -0.05, -0.42, -0.42, -0.02, -0.02, -0.05, 0.87, 0.87, 1.31, 1.31, 0.87, 0.87, -0.02, -0.02, 0.02, 0.02, 0.02, 0.02, 1.31, 1.31]}, "notes_on_the_results": {"doubts": ["It has moments in r²SCAN, unlike the bulk in these runs. r²SCAN tends to overestimate a metal's moments, so they may be too large or spurious."]}, "run_times": ["r²SCAN relaxation of a bulk crystal, in VASP (2 atoms): 24 s on 16 vCPUs (AMD EPYC).", "r²SCAN bands of a bulk crystal, in VASP (2 atoms): 629 s on 16 vCPUs (Intel Xeon).", "PBEsol relaxation of a bulk crystal, in VASP, 2 runs (2 atoms): 21 to 22 s each on 16 vCPUs (AMD EPYC).", "PBEsol bands of a bulk crystal, in VASP (2 atoms): 284 s on 16 vCPUs (AMD EPYC).", "RPBE relaxation of a bulk crystal, in VASP, 2 runs (2 atoms): 9 to 23 s each on 16 vCPUs (AMD EPYC).", "RPBE bands of a bulk crystal, in VASP (2 atoms): 62 s on 16 vCPUs (AMD EPYC).", "PBEsol relaxation of a wire, in VASP, 2 runs (32 atoms): 547 to 649 s each on 32 vCPUs (AMD EPYC).", "r²SCAN relaxation of a wire, in VASP, 2 runs (32 atoms): 1,791 to 3,178 s each on 32 vCPUs (AMD EPYC).", "r²SCAN single point of a wire, in VASP, 4 runs (32 atoms): 748 to 6,523 s each on 32 vCPUs (AMD EPYC).", "r²SCAN bands of a wire, in VASP (32 atoms): 5,084 s on 32 vCPUs (AMD EPYC).", "r²SCAN single point of a bulk crystal, in VASP (2 atoms): 54 s on 16 vCPUs (Intel Xeon).", "PBEsol bands of a wire, in VASP (32 atoms): 3,601 s on 32 vCPUs (AMD EPYC).", "PBEsol single point of a wire, in VASP (32 atoms): 562 s on 32 vCPUs (Intel Xeon).", "PBEsol single point of a bulk crystal, in VASP (2 atoms): 18 s on 16 vCPUs (AMD EPYC).", "RPBE bands of a wire, in VASP (32 atoms): 2,381 s on 32 vCPUs (Intel Xeon).", "RPBE single point of a wire, in VASP (32 atoms): 604 s on 32 vCPUs (Intel Xeon).", "RPBE single point of a bulk crystal, in VASP (2 atoms): 15 s on 16 vCPUs (AMD EPYC)."]}